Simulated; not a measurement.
{"formula": "Li2MoO3(TeO3)", "space_group": "P2_1/c", "property": "effective masses", "method": {"name": "r²SCAN without spin–orbit coupling or phonons, as the bare bands' conductivity masses, averaged over each edge's carriers at 300 K", "program": "The DFT code and BoltzTraP2 26.3.1"}, "notes": ["A carrier's mass is the harmonic mean over directions.", "The distance to the next band is the least at one k-point, among the states within 0.1 eV of the edge.", "Spin–orbit coupling on its heavy atoms can change the masses markedly.", "Coordinates of k are in the reciprocal axes of the conventional cell.", "The remaining notes are on the crystal's structure and ground state.", "In a wide-gap oxide of Ti, V, Nb, Ta, Mo or W, the gap in r²SCAN is typically 0 to 15% below the measured edge of absorption, by our tests."], "caution": "Some of these results are doubtful; see the notes after them.", "structure": {"cell": {"a": 5.378, "b": 13.071, "c": 8.437, "beta": 124.49}, "sites": [["Li", "4e", 0.0335, 0.0685, 0.2348], ["Li", "4e", 0.2606, 0.1458, 0.0169], ["Mo", "4e", 0.4736, 0.0892, 0.7545], ["Te", "4e", 0.1845, 0.7081, 0.9351], ["O", "4e", 0.1661, 0.055, 0.7675], ["O", "4e", 0.1943, 0.691, 0.71], ["O", "4e", 0.2179, 0.2495, 0.6908], ["O", "4e", 0.3025, 0.0209, 0.1627], ["O", "4e", 0.3107, 0.091, 0.5078], ["O", "4e", 0.3329, 0.6553, 0.4652]], "relaxed_in": "r²SCAN", "starting_structure": "a measured one from the Crystallography Open Database"}, "values": {"electron_mass_mₑ": 5.2, "electron_masses_by_direction_mₑ": {"at 17° from a": 2.9, "at 17° from the normal to the ab plane": 5.2, "along b": 27}, "electron_density_of_states_mass_mₑ": 7.3, "effective_density_of_conduction_states_at_300_K_per_cm3": 5e+20, "conduction_bottom_at": "near k = (0.07, 0.06, 0.43)", "distance_to_the_next_conduction_band_eV": 0.0, "hole_mass_mₑ": 1.9, "hole_masses_by_direction_mₑ": {"at 13° from the normal to the bc plane": 1.1, "at 13° from c": 1.9, "along b": 7.0}, "hole_density_of_states_mass_mₑ": 2.1, "effective_density_of_valence_states_at_300_K_per_cm3": 7.6e+19, "valence_top_at": "Γ", "distance_to_the_next_valence_band_eV": 0.0}, "ground_state": {"method": "r²SCAN", "program": "dft", "energy_above_hull_meV_per_atom": 10, "magnetic_order": "none"}, "notes_on_the_results": {"on_the_method": {"known_error": "We have no test on bands as narrow as its electrons', whose masses depend strongly on the functional, and whose real carriers often hop as small polarons, while in our tests the holes' masses of nine semiconductors were 13% off HSE06's."}}, "run_times": {"this_property": ["r²SCAN single point with band energies, 5 runs (40 atoms, 20 k-points): from 18 s (bands at 44 k-points) to 76 s (bands at 320 k-points) on 16 vCPUs (AMD EPYC), summing to 4.2 min.", "r²SCAN single point with band energies (40 atoms, 20 k-points, bands at 1 k-point): 23 s on 4 vCPUs (AMD EPYC).", "BoltzTraP2, band interpolation and Boltzmann transport (40 atoms, 14 bands, 397 irreducible k-points): 6 s on 4 vCPUs (Intel Xeon).", "Together these used 69 vCPU-minutes."]}}